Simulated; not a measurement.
{"formula": "Y8NiSe4S3", "space_group": "R-3m", "property": "plasma frequency and Fermi velocity", "method": {"name": "r²SCAN", "program": "The DFT code and BoltzTraP2 26.3.1", "known_error": "In our tests on 28 metals, its plasma frequencies missed the measured ones by 13% in the median and were mostly too high, most of all in the magnets Fe and FeSn, at 1.7 and 2.6 times the measured."}, "notes": ["BoltzTraP2 interpolated the bands from 3281 irreducible k-points. The sums over the Fermi surface are at 300 K, without spin–orbit coupling. The plasma frequency is Drude's, unscreened. All electrons are taken to have one mean free path λ, which isn't calculated. Correlations that make electrons heavier are left out."], "structure": {"cell": {"a": 7.992, "c": 19.869}, "sites": [["Y", "6c", 0, 0, 0.2559], ["Y", "18h", 0.1592, 0.8408, 0.0754], ["Ni", "3a", 0, 0, 0], ["Se", "3b", 0, 0, 0.5], ["Se", "9d", 0.5, 0, 0.5], ["S", "9e", 0.5, 0, 0]], "relaxed_in": "r²SCAN", "starting_structure": "a calculated one from the Alexandria database"}, "values": {"plasma_frequency_eV": 2.5, "rms_fermi_velocity_1e5_m_per_s": 4.21, "resistivity_times_mean_free_path_1e-16_ohm_m2": 36.9, "lowest_plasma_frequency_eV": 2.44, "highest_plasma_frequency_eV": 2.62, "resistivity_times_mean_free_path_along_best_axis_1e-16_ohm_m2": 33.2, "resistivity_times_mean_free_path_along_worst_axis_1e-16_ohm_m2": 39.1}, "ground_state": {"method": "r²SCAN", "program": "dft", "energy_above_hull_meV_per_atom": 4, "magnetic_order": "none"}, "notes_on_the_results": {"notes": ["The plasma frequency is 2.44 eV in the ab plane and 2.62 along c, with a root mean square of 2.50. On their own k-mesh, these sums have 0.31 states per eV and atom at the Fermi level.", "The resistivity times λ is 39.1 × 10⁻¹⁶ Ω m² in the ab plane and 33.2 along c, with a harmonic mean of 36.9."]}, "run_times": {"this_property": ["r²SCAN single point with band energies, 13 runs (16 atoms, 5×5×5 k-mesh): from 9 s (bands at 32 k-points) to 1.8 min (bands at 1,156 k-points) on 16 vCPUs (AMD EPYC), summing to 9.4 min.", "BoltzTraP2, band interpolation and Boltzmann transport, 5 runs (16 atoms): from 3 s (8 bands, 32 irreducible k-points) to 10 s (8 bands, 1,156 irreducible k-points) on 4 vCPUs (AMD EPYC), summing to 23 s.", "BoltzTraP2, band interpolation and Boltzmann transport (16 atoms, 8 bands, 3,281 irreducible k-points): 43 s on 32 vCPUs (AMD EPYC).", "Together these used 2.9 vCPU-hours."]}}